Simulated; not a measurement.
{"formula": "WMo2Te2Se4", "space_group": "P3m1", "property": "relaxed structure and formation energy", "method": {"name": "r²SCAN+rVV10", "program": "our DFT code", "known_error": "On layered crystals in our tests, it missed measured formation enthalpies by 0.08 eV per atom and volumes by 1.9% on average. Its competing phases and elements may have used any of our builds. Put on one zero, their energies agreed within 0.13 meV per atom in nine of ten, but about one magnetic run in fifty ended in another state."}, "notes": ["A learned potential took the relaxation's first steps, and DFT finished it. No distortion of lower symmetry was looked for, except any that an order of spins or orbitals brings, so the crystal may be unstable against one.", "The values with spin–orbit coupling rest on a further run, with no atom moved. All the others leave it out. In our tests on six compounds, our DFT code and VASP differed by 0.01 eV per atom on average in the coupling's effect on the formation energy.", "The hull is built from a list of measured and predicted phases of these elements, in the same method. Most of those were relaxed by a learned potential and then loosely by DFT, which in a few left the potential's cell as it was.", "In our tests the cohesive energies of 22 transition metals missed by 0.4 eV per atom on average, and a compound carries its elements' errors in proportion.", "A label such as Mo1 counts that element's sites, in the structure's order.", "The formation energy is relative to bcc W, bcc Mo, trigonal Te and trigonal Se.", "Without spin–orbit coupling, a narrow gap in r²SCAN+rVV10 of a compound of Sb, Te, Hg or Tl can be too wide as well as too narrow."], "caution": "Some of these results are doubtful; see the notes after them.", "structure": {"cell": {"a": 3.375, "c": 20.897}, "sites": [["W", "1a", 0, 0, 0], ["Mo", "1b", "1/3", "2/3", 0.3109], ["Mo", "1b", "1/3", "2/3", 0.6703], ["Te", "1a", 0, 0, 0.5813], ["Te", "1a", 0, 0, 0.7593], ["Se", "1a", 0, 0, 0.2327], ["Se", "1a", 0, 0, 0.3891], ["Se", "1b", "1/3", "2/3", 0.0784], ["Se", "1b", "1/3", "2/3", 0.9215]], "relaxed_in": "r²SCAN+rVV10", "before_relaxation": {"source": "a calculated one from the Alexandria database", "space_group": "P3m1", "cell": {"a": 3.394, "c": 22.403}, "sites": [["W", "1a", 0, 0, 0], ["Mo", "1b", "1/3", "2/3", 0.3135], ["Mo", "1b", "1/3", "2/3", 0.6723], ["Te", "1a", 0, 0, 0.5886], ["Te", "1a", 0, 0, 0.756], ["Se", "1a", 0, 0, 0.2399], ["Se", "1a", 0, 0, 0.3871], ["Se", "1b", "1/3", "2/3", 0.0739], ["Se", "1b", "1/3", "2/3", 0.9261]]}}, "values": {"formation_energy_eV_per_atom": -0.519, "energy_above_hull_meV_per_atom": 39, "cohesive_energy_eV_per_atom": 4.54, "band_gap_eV": 0.6, "gap_is_direct": false, "least_direct_gap_eV": 0.66, "density_g_per_cm3": 7.63, "volume_Å3_per_atom": 22.9, "magnetic_order": "none", "formation_energy_with_spin_orbit_eV_per_atom": -0.507, "band_gap_with_spin_orbit_eV": 0.55, "least_direct_gap_with_spin_orbit_eV": 0.55, "dimensions_of_bonding": 2, "is_polar": true, "nearest_neighbours_Å": {"Mo–Se": 2.54, "W–Se": 2.55, "Mo–Te": 2.69}, "neighbours": {"W": "6 Se at 2.55 Å and 6 W at 3.37 Å [WSe₆ trigonal prism]", "Mo1": "6 Se at 2.54 Å and 6 Mo at 3.37 Å [MoSe₆ trigonal prism]", "Mo2": "6 Te at 2.69 Å and 6 Mo at 3.37 Å [MoTe₆ trigonal prism]", "Te1 and Te2": "3 Mo at 2.69 Å", "Se1 and Se2": "3 Mo at 2.54 Å", "Se3 and Se4": "3 W at 2.55 Å"}, "lowest_mixture_of_other_formulas": [{"formula": "WMoSe4", "space_group": "P-6m2", "share_of_atoms": 0.667, "formation_energy_eV_per_atom": -0.685, "structure_is_from": "the Materials Project"}, {"formula": "MoTe2", "space_group": "P6_3/mmc", "share_of_atoms": 0.333, "formation_energy_eV_per_atom": -0.306, "structure_is_from": "the Materials Project"}], "energy_above_that_mixture_meV_per_atom": 39}, "notes_on_the_results": {"notes": ["With a gap as narrow as this crystal's, r²SCAN+rVV10 can put the wrong valley lowest, as it does in Ge.", "Through its 6 Se, W shares edges with 6 W. Through its 6 Se, Mo1 shares edges with 6 Mo. Through its 6 Te, Mo2 shares edges with 6 Mo.", "The strongest bonds, judged by their lengths, form layers, and the shortest contact between those is Se–Se at 3.77 Å.", "Another structure of this formula, one from the Materials Project in space group P3m1 too but with its atoms arranged differently, lies 16 meV per atom above the crystal.", "No moments survive from a start with parallel spins.", "The band gap is indirect, from L to K. The least direct gap lies at H."]}, "run_times": {"relaxation_and_ground_state": ["The learned potential PET-MAD, first guess at the structure, which DFT may not use (9 atoms): 23 s on 4 vCPUs (AMD EPYC).", "Our DFT code, r²SCAN+rVV10 single point, 3 runs (9 atoms): from 13 s (144 k-points) to 20 s (288 k-points) on 4 vCPUs (AMD EPYC), summing to 47 s.", "Our DFT code, r²SCAN+rVV10 relaxation, 3 runs (9 atoms): from 9 s (242 k-points, 2 steps) to 15 s (144 k-points, 7 steps) on 16 vCPUs (AMD EPYC), summing to 34 s.", "Our DFT code, r²SCAN+rVV10 single point with band energies (9 atoms, 144 k-points, bands at 102 k-points): 14 s on 16 vCPUs (AMD EPYC).", "Our DFT code, r²SCAN+rVV10 single point with band energies (9 atoms, 144 k-points, bands at 25 k-points): 19 s on 4 vCPUs (AMD EPYC).", "Our DFT code, r²SCAN+rVV10+SOC single point with band energies (9 atoms, 144 k-points, bands at 12 k-points): 10 s on 16 vCPUs (AMD EPYC).", "Together these used 21 vCPU-minutes."]}}